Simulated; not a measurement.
{"series": "AlH(CH3)2F* → Al(CH3)2F* + H* on RuAl(100)", "what_changes": "the layer that covers the face", "about": "These values are gathered from the members' own records, and the series may have further members that aren't given here. A pair of members is compared in the methods that have both. The methods disagree on it if two put it in opposite orders, each by more than any stated margin, and it's otherwise too close to tell if one is within that margin. Signs are counted likewise. A percentage is null where the mean size is within the margin. Agreement between methods doesn't show that they're right.", "quantities": [{"quantity": "the top above the reactants, in eV", "methods_and_checks": ["Plane-wave PAW DFT. rev-vdW-DF2 made the structures and vibrations, from starts that learned potentials proposed, and r²SCAN+rVV10, optB88-vdW and RPBE are single points on those structures. optB88-vdW is close kin to rev-vdW-DF2, so their agreement shows little. RPBE has no dispersion, so it binds large fragments too weakly, to the slab and to each other. A star marks what is adsorbed. Energies are electronic, with no zero-point energy unless they say so. PET-MAD ran with D3 dispersion. A covered cell keeps its whole layer, and no barrier to getting through that is counted. Against 15 barriers of small molecules on Ru, Rh, Ir and NiAl, derived from measurements (three are those of functionals that match molecular beams, one of them RPBE), the mean absolute error was 0.41 eV (46% of the mean size) in rev-vdW-DF2, 0.50 (55%) in r²SCAN+rVV10, 0.35 (39%) in optB88-vdW and 0.16 (18%) in RPBE. On average rev-vdW-DF2 put the 7 from the gas 0.56 eV (77%) too low, the 5 splittings on the surface 0.29 eV (31%) too low and the 3 recombinations 0.28 eV (22%) too high. In rev-vdW-DF2, 29 differences between them of over 0.2 eV (0.87 on average) were 58% off, and 86% had the right sign. So rev-vdW-DF2 missed our pass mark (0.2 eV and 25%, with differences under 50% off and 85% right in sign). RPBE met it. Trends between faces are barely tested. No measured case had a halogen, a precursor or a large ligand, or was on Mo or a silicide. That check is of clean faces. Among spectators only two values were checked, water's binding among O on Ru and CO's barrier to burning among O on Rh (with 0.44 of a layer, against the measured 0.5), and the mean absolute error was 0.18 eV (20% of the mean size) in rev-vdW-DF2, 0.33 (37%) in r²SCAN+rVV10, 0.18 (21%) in optB88-vdW and 0.27 (30%) in RPBE. These are too few for a pass."], "members": [{"member": "none", "note": "On the lowest proposed path DFT couldn't converge this step's saddle, so the barrier is only an estimate, which may be too high or too low.", "rev-vdW-DF2": 0.72, "r²SCAN+rVV10": 0.85, "optB88-vdW": 0.68, "RPBE": 0.62}, {"member": "F*, 14 in the cell, or 13.0 a nm²", "note": "On the lowest proposed path DFT found no saddle, and its products relaxed straight back to the reactants. The path may rise further, so the barrier is a lower bound for it. Its own record lists doubts. ", "rev-vdW-DF2": 0.64, "r²SCAN+rVV10": 0.79, "optB88-vdW": 0.67, "RPBE": 0.54}], "agreement": {"margin": 0.05, "all methods but RPBE": {"on_each_member's_sign": {"agree": 2, "disagree": 0}, "on_each_pair's_order": {"agree": 0, "disagree": 0, "too_close_to_tell": 1}}, "all methods": {"on_each_member's_sign": {"agree": 2, "disagree": 0}, "on_each_pair's_order": {"agree": 0, "disagree": 0, "too_close_to_tell": 1}}, "r²SCAN+rVV10 against rev-vdW-DF2": {"on_each_member's_sign": {"agree": 2, "disagree": 0}, "on_each_pair's_order": {"agree": 1, "disagree": 0}, "mean_difference": 0.14, "mean_absolute_difference_as_percent_of_the_mean_size": 20.6, "mean_absolute_difference_in_changes_between_members_as_percent_of_their_mean_size": 25.0}, "optB88-vdW against rev-vdW-DF2": {"on_each_member's_sign": {"agree": 2, "disagree": 0}, "on_each_pair's_order": {"agree": 0, "disagree": 0, "too_close_to_tell": 1}, "mean_difference": -0.005, "mean_absolute_difference_as_percent_of_the_mean_size": 5.1, "mean_absolute_difference_in_changes_between_members_as_percent_of_their_mean_size": 87.5}, "RPBE against rev-vdW-DF2": {"on_each_member's_sign": {"agree": 2, "disagree": 0}, "on_each_pair's_order": {"agree": 1, "disagree": 0}, "mean_difference": -0.1, "mean_absolute_difference_as_percent_of_the_mean_size": 14.7, "mean_absolute_difference_in_changes_between_members_as_percent_of_their_mean_size": 0.0}}}]}